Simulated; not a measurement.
{"formula": "Ba2ScIrO6", "space_group": "Fm-3m", "property": "lattice thermal conductivity", "of": {"temperature_K": 600}, "method": {"name": "the phonons' Boltzmann equation with three-phonon, four-phonon and isotope scattering but none by electrons or spins, and wave-like tunnelling between branches, on forces from r²SCAN", "program": "The DFT code, phono3py 4.13 and FourPhonon 1.3, with our own scripts for the force constants", "known_error": "In our test on six metals, against the lattice's part in published calculations that have the electrons' scattering, three came within 15% and three were about 2 to 4 times too high, and four carbides and nitrides that we checked for their high values were 4 to 9 times too high."}, "notes": ["The crystal is taken as perfectly ordered, and any mixing of its elements on one kind of site, as in a solid solution, would usually lower the conductivity, and greatly if their masses differ widely.", "The conductivity is a mean over directions, for the perfect lattice as it is at 0 K, whether or not that survives to this temperature.", "The force constants were fitted to the forces in 26 randomly displaced supercells, without the long-range forces of Born charges, which need a gap.", "In r²SCAN the crystal has no gap, or one of under 0.1 eV. Heat that electrons carry, which is most of a good metal's, is left out, and so is their scattering of phonons. In our test, InAs, InSb and black phosphorus, whose calculated gaps are under 0.1 eV, came within 13% of their measured conductivities. Cu, TiC and θ-TaN came within 15% of the lattice's part in published calculations that have that scattering, but W was 4 times as high. Al was about 2 to 3.5 times as high as published even without it. TiN, HfN, TaC and NbC, which were checked for their high values, were 4 to 9 times as high as published lattice parts.", "The strongest bonds set the cubic forces' share, which says little of a loosely held atom.", "The carriers' medians are weighted by the heat that each mode carries, and that of the free path needn't be the product of the other two. These medians follow whichever modes still carry the heat, so more scattering can raise them.", "Branches are counted from the lowest at each wavevector.", "The phonons' mesh has 729 wavevectors, and a listed mode's share of the heat is that of all its equivalent wavevectors together. The modes nearest Γ also stand for the longer waves that the mesh misses, so their shares, and those of the lowest frequencies, depend on the mesh.", "Tunnelling between branches is in the conductivity, and is left out of the shares of the heat and of the medians.", "The heat capacity and the diffusivity too are the vibrations' alone.", "The supercells' electrons are smeared by 0.2 eV, which weakens any anomaly that comes from the Fermi surface.", "Wavevectors q are in the reciprocal axes of the conventional cell.", "The values leave out spin–orbit coupling.", "The remaining notes are on the crystal's structure and ground state.", "Without a U, r²SCAN can turn an insulating oxide or halide with moments into a metal.", "The magnetic orders were compared without spin–orbit coupling, which is strong on Ir, and can change which is lowest.", "r²SCAN can give a metal moments that are too large, or that the real one lacks, and can choose the wrong order."], "caution": "Some of these results are doubtful; see the notes after them.", "structure": {"cell": {"a": 8.145}, "sites": [["Ba", "8c", 0.25, 0.25, 0.25], ["Sc", "4a", 0, 0, 0], ["Ir", "4b", 0.5, 0.5, 0.5], ["O", "24e", 0.2577, 0, 0]], "relaxed_in": "r²SCAN", "starting_structure": "a guess, made by putting other elements into a known structure and scaling its cell"}, "values": {"conductivity_W_per_m_K": 4.2, "isotopically_pure_conductivity_W_per_m_K": 4.3, "conductivity_in_100_nm_grains_W_per_m_K": 3.2, "frequency_below_which_heat_is_carried_in_100_nm_grains_cm-1": {"50%": 82, "90%": 278}, "percent_of_heat_by_the_lowest_three_branches_in_100_nm_grains": 65, "lattice_thermal_diffusivity_mm2_per_s": 1.5, "isochoric_heat_capacity_MJ_per_m3_K": 2.9, "heat_carriers": {"median_free_path_nm": 24, "median_speed_km_per_s": 3.0, "median_lifetime_ps": 7.3, "percent_of_heat_capacity_that_carries_half_the_heat": 0.82}, "frequency_below_which_heat_is_carried_cm-1": {"50%": 73, "90%": 214}, "percent_of_heat_by_frequency_cm-1": {"0 to 50": 30, "50 to 100": 42, "100 to 150": 10, "150 to 200": 6, "200 to 250": 3, "250 to 300": 1, "300 to 350": 2, "350 to 400": 3, "over 400": 2}, "percent_of_heat_by_branch": {"1": 23, "2": 24, "3": 26, "4": 1, "5": 0, "6": 1, "7 to 30": 24}, "modes_that_carry_the_most_heat": [{"branch": 3, "at": "q = (1/9, 1/9, 1/9)", "equivalent_wavevectors": 8, "frequency_cm-1": 47, "speed_km_per_s": 5.7, "lifetime_ps": 18, "percent_of_heat": 8.8}, {"branch": 2, "at": "q = (1/9, 1/9, 1/9)", "equivalent_wavevectors": 8, "frequency_cm-1": 28, "speed_km_per_s": 3.4, "lifetime_ps": 30, "percent_of_heat": 5.5}, {"branch": 1, "at": "q = (1/9, 1/9, 1/9)", "equivalent_wavevectors": 8, "frequency_cm-1": 28, "speed_km_per_s": 3.4, "lifetime_ps": 30, "percent_of_heat": 5.5}, {"branch": 3, "at": "q = (1/3, 1/9, 1/9)", "equivalent_wavevectors": 24, "frequency_cm-1": 83, "speed_km_per_s": 4.1, "lifetime_ps": 8.4, "percent_of_heat": 4.8}, {"branch": 3, "at": "q = (2/9, 2/9, 0)", "equivalent_wavevectors": 12, "frequency_cm-1": 73, "speed_km_per_s": 4.8, "lifetime_ps": 10, "percent_of_heat": 4.3}, {"branch": 3, "at": "q = (2/9, 0, 0)", "equivalent_wavevectors": 6, "frequency_cm-1": 54, "speed_km_per_s": 5.3, "lifetime_ps": 12, "percent_of_heat": 3.6}, {"branch": 1, "at": "q = (2/9, 0, 0)", "equivalent_wavevectors": 6, "frequency_cm-1": 31, "speed_km_per_s": 3.3, "lifetime_ps": 28, "percent_of_heat": 3.3}, {"branch": 2, "at": "q = (2/9, 0, 0)", "equivalent_wavevectors": 6, "frequency_cm-1": 31, "speed_km_per_s": 3.3, "lifetime_ps": 28, "percent_of_heat": 3.3}], "heat_capacity_weighted_anharmonic_linewidth_percent_of_frequency": 4.1, "cubic_forces_at_classical_thermal_displacements_percent_of_harmonic": 20, "four_phonon_percent_of_heat_carrying_phonons_scattering": 12, "tunnelling_percent_of_conductivity": 7}, "ground_state": {"method": "r²SCAN", "program": "dft", "energy_above_hull_meV_per_atom": 0, "magnetic_order": "ferromagnetic"}, "notes_on_the_results": {"notes": ["Its phonons live so long that scattering by electrons, which is left out, may well dominate. So the conductivity may be several times too high, and fall too fast with temperature.", "The forces are those of the ferromagnetic state that was calculated, at 0 K. Its spins then have less symmetry than the crystal, so the fit averages the force constants over their domains, and misses the harmonic forces by 1.7%. Heat that the spins carry is left out, and so is their scattering of phonons. That scattering would lower the lattice's part, above all where the spins are disordered.", "The conductivity would be 13% higher without four-phonon scattering, and unchanged in the relaxation-time approximation.", "Our own correction for the longest sound waves, which phono3py's mesh samples poorly, gives 14% of the conductivity.", "The grains' walls are taken to scatter every phonon. The conductivity in grains includes 0.31 W/(m K) of tunnelling, which was calculated again with the walls' scattering added to the modes' widths.", "Tunnelling isn't calculated again for the mean values without four-phonon scattering and with one isotope of each element, but is held at 0.31 W/(m K).", "By the fitted force constants, the lowest optical mode at Γ is 121 cm⁻¹, with 100% of its kinetic energy on Ba; and the lowest mode of the waves that double the cell, at X, is 95 cm⁻¹, moving the atoms mostly along the wavevector, with 100% of its kinetic energy on Ba. A mode can be low because its atoms are heavy, so these shares needn't show which atom is held most loosely.", "At 600 K its phonons are strongly damped. Heat then also shifts their frequencies, which is left out, and can change the value by a third or more.", "A separate calculation of its harmonic spectrum, by frozen waves, found no imaginary mode at its own wavevectors.", "The remaining notes are on the crystal's structure and ground state.", "The crystal's relaxation began in space group P2_1/c with 20 atoms in the primitive cell, and ended within 0.03 Å of the higher symmetry of space group Fm-3m.", "The Ir ions lie on a symmetry axis and, by a rough count from the net moment, may have their d level partly filled. Uniform strains that split it led to no clearly lower state, but no run started from a Jahn–Teller distortion that alternates from ion to ion. So r²SCAN could have missed a gap that needs such a distortion, or an order of the orbitals or charges.", "By the formula's charges, its Ir has four 5d electrons, and in an octahedron spin–orbit coupling usually leaves such an ion with no moment (J = 0). So the real crystal may well have no moments on Ir, and no order of them. In our tests K₂OsBr₆ and Ba₂YIrO₆ kept their moments even with the coupling, though both are really non-magnetic (Warzanowski et al., doi:10.1103/PhysRevB.108.125120, 2023; and Hammerath et al., arXiv:1707.06027, 2017)."]}, "run_times": {"this_property": ["Drawing of randomly displaced supercells: 1 s on 4 vCPUs (Intel Xeon).", "r²SCAN single point, 30 runs (spin-polarised): from 61 s (60 atoms, 3×3×3 k-mesh) to 6.0 min (100 atoms, 36 k-points) on 16 vCPUs, summing to 84 min.", "phono3py and FourPhonon, phonon Boltzmann transport with three-phonon scattering and randomly sampled four-phonon processes, after a fit of force constants to given forces (10 atoms, 729 three-phonon q-points): 41 s on 16 vCPUs (Intel Xeon).", "Together these used 23 vCPU-hours."]}}